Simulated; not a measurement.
{"reaction": "[Pb(NH₃)₃(H₂O)₂]²⁺ + NH₃ ⇌ [Pb(NH₃)₄(H₂O)]²⁺ + H₂O", "what": "Binding of NH₃, to give Pb(II) with 4 × ammonia, at a net charge of +2", "ligand": {"name": "ammonia", "as_a_neutral_molecule": "NH₃", "SMILES_without_its_movable_protons,_and_with_its_donors_numbered": "[NH3:1]"}, "about": "An equilibrium in water at 25 °C and infinite dilution, of the sort that decides what wet etches, cleans and polishes dissolve and keep in solution. A complex here has one central atom, and is given in its lowest form found, with whatever number of bound waters that has. Ions and ligands are crossed to fill series, so many of these species would really precipitate, polymerise or react further, or form too slowly to be seen, and none of that is considered.", "series": ["Binding of NH₃, to give M(II) with 4 × ammonia, at a net charge of +2", "Binding of L, with a charge of 0, to give Pb(II) with 4 × L, at a net charge of +2", "Binding of NH₃, to give Pb(II) with n × ammonia, at a net charge of +2"], "method": {"solvent": "There are two models of the water, both inside a continuum. The fuller one gives each solute 12 explicit outer waters, beyond any that are bound to its centre. The other has no outer waters. The continuum has no hydrogen bonds, and hydrates small or highly charged ions too weakly, so without outer waters a reaction that neutralises charge is often too favourable by many powers of ten.", "structures": "The learned potential OrbMol-v2, with a cheap continuum and corrections from DFT, searched the number of bound waters, the donors, the protons' places, the shape and the conformation. The lowest forms were then relaxed in B3LYP-D4 by PySCF, in C-PCM water with SMD's radii, with def2-SVP on H to F, def2-TZVP on heavier atoms (less the main groups' f functions), and diffuse functions on N, chalcogens and halogens. They were ranked by their free energy in ωB97M-V, the main method, less 8 kJ/mol for each bound water, which is our estimate of its gain from outer waters. The lowest was given outer waters, as were any close second and any likely form with one or two more bound waters, which may last only among outer ones. The lowest of those was then taken, by that method and the potential's vibrations, or by DFT's own where those were in doubt. It's used in every method. The model with no outer waters uses the form from which that cluster was begun, which needn't be its own lowest. Except under its clusters, a species is described below as it is with no outer waters.", "outer_waters": "The learned potential searched about 250 arrangements of the outer waters on that form, and B3LYP-D4 relaxed the whole of the likeliest cluster in which the solute keeps its protons and ligands. Its vibrations are from one-sided differences of DFT's forces, less the potential's estimate of their anharmonic error. A solute X has the chemical potential of X(H₂O)₁₂, less that of (H₂O)₁₂ at a twelfth of the liquid's concentration. One minimum so stands for the liquid's many arrangements. Bound waters may come off as it relaxes, which leaves more than 12 outer ones, and those further ones are subtracted at water's own chemical potential. The solute's conformation isn't searched again among the waters, so it may keep an inner hydrogen bond that they would really open. A free ligand, or an ion with only water's ligands, usually has the mean of two or three independent searches. Any CCSD(T) value with outer waters is ωB97M-V's, plus what CCSD(T) changes in the reaction without them, in which each proton is for this counted as H₃O⁺ less H₂O. There is none if a species has another form among the waters.", "free_energies": "All methods share the terms for nuclear motion: a rigid rotor with B3LYP-D4's unscaled harmonic vibrations, from differences of its forces, with Grimme's free-rotor entropy for modes under about 100 cm⁻¹. Small imaginary wavenumbers, which waters' nearly free turns often give, count as real. The terms include the spin's multiplicity and the symmetry number, which for a complex and its clusters is that of its donors on the nearest ideal polyhedron, halved if it's chiral and its ligand isn't. A linear complex has the whole molecule's, if that is larger. Other forms, conformers and orbital degeneracy aren't counted. Solutes are at 1 mol/L, and water is the pure liquid.", "energies": "Final energies are single points by PySCF, in the def2-TZVPD basis with density fitting, in SMD's continuum of water at 25 °C, with SMD18's radii for Br and I and at least 2 Å for each metal. Elements past Kr have def2's scalar-relativistic core potentials, and there is no other relativity, no spin–orbit coupling and no counterpoise correction. The second continuum is C-PCM, with 1.2 times the van der Waals radii (1.32 Å for H, and at least 2.4 Å for metals) and no surface tensions. The values in a vacuum are on the same structures. There most ions with two or more negative charges don't bind their last electrons, which only the basis holds in. CCSD(T) is a composite estimate of its basis limit in a vacuum, with ωB97M-V's solvation energy added: Hartree–Fock in quadruple zeta, MP2's correlation extrapolated from triple and quadruple zeta (both by PySCF), and Psi4's DLPNO-CCSD(T) less its local MP2 in triple zeta, with its normal cut-offs, but for a tight one on pairs and looser ones on triples. The bases are jun-cc-pV(n+d)Z for H, B to F and Al to Cl, cc-pwCVnZ for the d block, and aug-cc-pwCVnZ less its highest diffuse shell for the heavier p block, with core potentials from Cu on. The d block's outer cores and the heavier p block's d shells are correlated, and other cores are frozen. On 14 small reactions of ours, the local approximation was 0.014 eV (0.6% of their mean size) from canonical CCSD(T) on average, and at most 0.04 eV (3%), and bound every complex a little too weakly.", "water": "With outer waters, a water molecule's chemical potential is the step from (H₂O)₁₂ to (H₂O)₁₃, by the means of about 16 searches of each. Without them, it's that of one molecule in the continuum, at 55.34 mol/L.", "properties": "Charges, spins and Wiberg's bond orders are of ωB97M-V's orbitals in SMD, in intrinsic atomic orbitals that are built on the free atoms' Hartree–Fock orbitals. The frontier levels are that calculation's too, where the lowest empty one is often a diffuse state, and the dipole is about the centre of mass.", "tests": "Of 464 species that were searched again with twice the starts, 13 came out over 14 kJ/mol lower with outer waters, which is 2.5 powers of ten in a constant, and 13 as much higher. The largest fall was 25 kJ/mol. Of 925 searches of outer waters on ions that had several, 1 ended over 25 kJ/mol above their middle one, or the lower of two. Such a stray is left out, but wouldn't be noticed in a complex with a ligand, which nearly always has only one. In 189 reactions with no outer waters, ωB97M-V/def2-QZVPPD was 2.9 kJ/mol from the main method on average (4.2% of their free energies' mean size). In 189 reactions with no outer waters, ωB97M-V by Psi4 was 0.9 kJ/mol from the main method on average (1.3% of their free energies' mean size).", "runs": "The runs below include those on rival forms, whose warnings needn't apply to the forms that are used."}, "results": [{"model": "with 12 outer waters", "equation": "[Pb(NH₃)₃(H₂O)₂]²⁺ + NH₃ ⇌ [Pb(NH₃)₄(H₂O)]²⁺ + H₂O", "known_error": "Against 553 binding constants that were measured, or follow from measured constants, ωB97M-V's values with 12 outer waters were 2.5 powers of ten off on average (50% of their mean size), with a mean error of +1.8. The other methods' average misses were: PBE0-D3(BJ) 3.3, r²SCAN-D4 2.9, CCSD(T) 2.5 (on 131). Between like-charged cases that differ only in the ion or the ligand, the 2741 changes were off by 67% of their measured mean size, and 92% of the 1754 of a power of ten or more had the right sign. Within one oxidation state, the 2708 changes were off by 67% of their measured mean size, and 92% of the 1736 of a power of ten or more had the right sign. The check of ωB97M-V, whose marks were 2 powers of ten, 50% and 85%, was missed. For the 270 with a ligand that we class, like this one, as binding by one donor, the mean error was +0.3, with a standard deviation of 1.9. For the 78 with this case's charges, the mean error was +2.4, with a standard deviation of 1.8. For the 24 with this ion, the mean error was +0.6, with a standard deviation of 2.6. For the 23 with this ligand, the mean error was +1.3, with a standard deviation of 1.1.", "scatter": "Independent searches of one solute's outer waters scatter by about 6 kJ/mol, which here is a standard deviation of about 1.5 in the value.", "log₁₀ K of binding": {"ωB97M-V": 1.2, "PBE0-D3(BJ)": -0.2, "r²SCAN-D4": -0.1, "CCSD(T)": 1.1}, "agreement": "The 4 methods differ in sign, and span 1.4, or 117% of ωB97M-V's value. They share the structures and the model of the water, whose errors aren't in that spread."}, {"model": "with no outer waters", "equation": "[Pb(NH₃)₃(H₂O)₂]²⁺ + NH₃ ⇌ [Pb(NH₃)₄(H₂O)]²⁺ + H₂O", "known_error": "Against 553 binding constants that were measured, or follow from measured constants, ωB97M-V's values with no outer waters were 9.3 powers of ten off on average (185% of their mean size), with a mean error of +9.3. The other methods' average misses were: PBE0-D3(BJ) 10.0, r²SCAN-D4 10.1, LC-ωPBE-D3(BJ) 10.4, CCSD(T) 9.1 (on 188). Between like-charged cases that differ only in the ion or the ligand, the 2741 changes were off by 121% of their measured mean size, and 93% of the 1754 of a power of ten or more had the right sign. Within one oxidation state, the 2708 changes were off by 120% of their measured mean size, and 93% of the 1736 of a power of ten or more had the right sign. The check of ωB97M-V, whose marks were 2 powers of ten, 50% and 85%, was missed. For the 270 with a ligand that we class, like this one, as binding by one donor, the mean error was +6.9, with a standard deviation of 5.1. For the 78 with this case's charges, the mean error was +4.3, with a standard deviation of 3.5. For the 24 with this ion, the mean error was +7.2, with a standard deviation of 5.2. For the 23 with this ligand, the mean error was +3.0, with a standard deviation of 1.5.", "log₁₀ K of binding": {"ωB97M-V": 0.4, "PBE0-D3(BJ)": 1.0, "r²SCAN-D4": 0.7, "LC-ωPBE-D3(BJ)": 0.9, "CCSD(T)": 0.3}, "agreement": "The 5 methods agree in sign, and span 0.7. They share the structures and the model of the water, whose errors aren't in that spread.", "in_another_continuum": {"ωB97M-V in C-PCM": 0.7}}], "free_energy's_parts_kJ_per_mol": {"ωB97M-V energy in a vacuum": -38.0, "ωB97M-V SMD solvation": 21.5, "B3LYP-D4 nuclear motion, with spin and symmetry": 14.0, "total with no outer waters": -2.4, "ωB97M-V change to the model with outer waters": -4.4, "total with 12 outer waters": -6.8}, "species": [{"species": "[Pb(NH₃)₃(H₂O)₂]²⁺", "spin": "singlet", "coordination_number": 5, "shape": "irregular, and nearest to square pyramidal", "bonds_to_the_centre": [{"donor": "NH₃", "B3LYP-D4_lengths_Å": [2.475, 2.533, 2.534], "ωB97M-V_bond_orders": [0.4, 0.36, 0.35]}, {"donor": "H₂O", "B3LYP-D4_lengths_Å": [2.811, 2.815], "ωB97M-V_bond_orders": [0.14, 0.14]}], "ωB97M-V_charges_e": {"Pb": 1.21, "NH₃, on average": 0.21, "H₂O, on average": 0.08}, "most_positive_proton": {"on": "O", "ωB97M-V_charge_e": 0.419, "B3LYP-D4_bond_length_Å": 0.97}, "ωB97M-V_levels_eV": {"highest filled": -10.142, "lowest empty": 0.57}, "ωB97M-V_dipole_D": 8.91, "ωB97M-V_SMD_solvation_energy_kJ_per_mol": -862.7, "CCSD_T1_diagnostic": 0.0105, "B3LYP-D4_zero_point_energy_kJ_per_mol": 414.7, "symmetry_number": 1, "searched": {"relaxations by the learned potential": 352, "constitutions ranked by DFT": 15, "forms that DFT began to relax": 12}, "other_forms": [{"form": "[Pb(NH₃)₃(H₂O)]²⁺", "spin": "singlet", "shape": "seesaw", "donors": {"NH₃": 3, "H₂O": 1}, "free_energy_above_it_with_no_outer_waters_kJ_per_mol": {"ωB97M-V": -5.1, "PBE0-D3(BJ)": -5.9, "r²SCAN-D4": -4.2, "LC-ωPBE-D3(BJ)": -7.2}}, {"form": "[Pb(NH₃)₃]²⁺", "spin": "singlet", "shape": "trigonal pyramidal", "donors": {"NH₃": 3}, "free_energy_above_it_with_no_outer_waters_kJ_per_mol": {"ωB97M-V": -7.5, "PBE0-D3(BJ)": -9.5, "r²SCAN-D4": -5.1, "LC-ωPBE-D3(BJ)": -12.3}}], "forms_compared_with_outer_waters": {"about": "Each is from its own search, and as DFT left it. Their free energies are by ωB97M-V and the learned potential's vibrations, and are unsure by about 10 kJ/mol. ", "forms": [{"form": "[Pb(NH₃)₃(H₂O)₂]²⁺", "spin": "singlet", "shape": "square pyramidal", "donors": {"NH₃": 3, "H₂O": 2}, "free_energy_kJ_per_mol": 0}, {"form": "[Pb(NH₃)₃(H₂O)]²⁺", "spin": "singlet", "shape": "seesaw", "donors": {"NH₃": 3, "H₂O": 1}, "free_energy_kJ_per_mol": 4}]}, "its_clusters_with_outer_waters": [{"hydrogen_bonds_given_to_the_outer_waters": 5, "hydrogen_bonds_taken_from_them": 2, "ωB97M-V_charge_on_them_e": 0.2, "B3LYP-D4_bonds_to_the_centre_Å": {"NH₃": [2.457, 2.529, 2.563], "H₂O": [2.724, 2.845]}, "ωB97M-V_chemical_potential_less_that_with_no_outer_waters_kJ_per_mol": 14.5}]}, {"species": "NH₃", "spin": "singlet", "most_positive_proton": {"on": "N", "ωB97M-V_charge_e": 0.304, "B3LYP-D4_bond_length_Å": 1.023}, "ωB97M-V_most_negative_donor's_charge_e": -0.91, "ωB97M-V_levels_eV": {"highest filled": -10.225, "lowest empty": 1.528}, "ωB97M-V_dipole_D": 2.06, "ωB97M-V_SMD_solvation_energy_kJ_per_mol": -13.8, "CCSD_T1_diagnostic": 0.0081, "B3LYP-D4_zero_point_energy_kJ_per_mol": 88.7, "symmetry_number": 3, "searched": {"relaxations by the learned potential": 88, "constitutions ranked by DFT": 1, "forms that DFT began to relax": 1}, "its_clusters_with_outer_waters": [{"hydrogen_bonds_given_to_the_outer_waters": 0, "hydrogen_bonds_taken_from_them": 1, "ωB97M-V_charge_on_them_e": -0.11, "ωB97M-V_chemical_potential_less_that_with_no_outer_waters_kJ_per_mol": 13.4}, {"hydrogen_bonds_given_to_the_outer_waters": 0, "hydrogen_bonds_taken_from_them": 1, "ωB97M-V_charge_on_them_e": -0.12, "ωB97M-V_chemical_potential_less_that_with_no_outer_waters_kJ_per_mol": 7.4}, {"hydrogen_bonds_given_to_the_outer_waters": 1, "hydrogen_bonds_taken_from_them": 1, "ωB97M-V_charge_on_them_e": -0.1, "ωB97M-V_chemical_potential_less_that_with_no_outer_waters_kJ_per_mol": 12.0}]}, {"species": "[Pb(NH₃)₄(H₂O)]²⁺", "spin": "singlet", "coordination_number": 5, "shape": "irregular, and nearest to square pyramidal", "opposite_each_other": ["H₂O and NH₃"], "bonds_to_the_centre": [{"donor": "NH₃", "B3LYP-D4_lengths_Å": [2.477, 2.533, 2.63, 2.674], "ωB97M-V_bond_orders": [0.39, 0.36, 0.29, 0.27]}, {"donor": "H₂O", "B3LYP-D4_lengths_Å": [2.886], "ωB97M-V_bond_orders": [0.12]}], "ωB97M-V_charges_e": {"Pb": 1.18, "NH₃, on average": 0.19, "H₂O": 0.07}, "most_positive_proton": {"on": "O", "ωB97M-V_charge_e": 0.417, "B3LYP-D4_bond_length_Å": 0.97}, "ωB97M-V_levels_eV": {"highest filled": -9.74, "lowest empty": 0.576}, "ωB97M-V_dipole_D": 6.83, "ωB97M-V_SMD_solvation_energy_kJ_per_mol": -824.3, "CCSD_T1_diagnostic": 0.0103, "B3LYP-D4_zero_point_energy_kJ_per_mol": 450.0, "symmetry_number": 1, "searched": {"relaxations by the learned potential": 440, "constitutions ranked by DFT": 12, "forms that DFT began to relax": 11}, "other_forms": [{"form": "[Pb(NH₃)₄]²⁺", "spin": "singlet", "shape": "seesaw", "donors": {"NH₃": 4}, "free_energy_above_it_with_no_outer_waters_kJ_per_mol": {"ωB97M-V": -6.4, "PBE0-D3(BJ)": -7.2, "r²SCAN-D4": -5.8, "LC-ωPBE-D3(BJ)": -8.6}}], "B3LYP-D4_harmonic_wavenumbers_cm⁻¹": "33 47 59 67 76 82 87 94 107 112 126 136 146 185 207 227 248 260 285 398 404 422 430 495 528 554 573 1113 1122 1156 1176 1575 1582 1583 1584 1585 1586 1588 1588 1590 3450 3451 3452 3453 3572 3574 3574 3574 3575 3575 3576 3577 3766 3845", "B3LYP-D4_atoms_Å": "Pb 0.000 0.000 0.000; N 2.079 1.274 0.686; H 2.630 1.560 -0.127; H 2.692 0.714 1.283; H 1.845 2.123 1.208; N 1.073 -1.903 1.167; H 2.045 -1.707 1.419; H 0.579 -2.152 2.027; H 1.077 -2.734 0.569; N -0.444 0.561 2.531; H -1.284 0.085 2.869; H 0.324 0.290 3.150; H -0.596 1.564 2.665; N 1.847 -0.907 -1.709; H 1.543 -1.775 -2.158; H 2.753 -1.096 -1.274; H 2.011 -0.229 -2.457; O -1.975 -2.039 0.518; H -2.855 -1.712 0.272; H -2.050 -2.242 1.464", "forms_compared_with_outer_waters": {"about": "Each is from its own search, and as DFT left it. Their free energies are by ωB97M-V and the learned potential's vibrations, and are unsure by about 10 kJ/mol. ", "forms": [{"form": "[Pb(NH₃)₄(H₂O)]²⁺", "spin": "singlet", "shape": "square pyramidal", "donors": {"NH₃": 4, "H₂O": 1}, "free_energy_kJ_per_mol": 0}, {"form": "[Pb(NH₃)₄]²⁺", "spin": "singlet", "shape": "seesaw", "donors": {"NH₃": 4}, "free_energy_kJ_per_mol": 30}]}, "its_clusters_with_outer_waters": [{"hydrogen_bonds_given_to_the_outer_waters": 7, "hydrogen_bonds_taken_from_them": 1, "ωB97M-V_charge_on_them_e": 0.17, "B3LYP-D4_bonds_to_the_centre_Å": {"NH₃": [2.432, 2.538, 2.61, 2.708], "H₂O": [2.878]}, "ωB97M-V_chemical_potential_less_that_with_no_outer_waters_kJ_per_mol": 12.0}], "the_first_cluster's_B3LYP-D4_atoms_Å": "Pb 0.000 0.000 0.000; N 1.747 1.839 0.057; H 2.658 1.436 -0.181; H 1.837 2.292 0.969; H 1.546 2.571 -0.629; N 1.855 -1.256 0.948; H 2.555 -0.654 1.379; H 1.502 -1.881 1.674; H 2.331 -1.834 0.258; N 0.114 0.690 2.616; H -0.475 0.090 3.197; H 1.070 0.633 2.986; H -0.212 1.648 2.758; N 1.425 -0.277 -2.169; H 1.334 -1.199 -2.600; H 2.416 -0.141 -1.942; H 1.166 0.420 -2.870; O -0.253 -2.822 -0.509; H -1.168 -3.080 -0.763; H -0.004 -3.391 0.266; O 3.144 0.336 3.502; H 3.393 0.799 4.316; H 3.793 0.643 2.811; O 1.720 -3.419 -2.267; H 0.958 -3.256 -1.649; H 1.626 -4.338 -2.558; O 4.242 -0.063 -0.866; H 4.232 -1.046 -0.905; H 4.920 0.227 -1.516; O 4.870 1.060 1.570; H 4.776 2.021 1.383; H 4.656 0.614 0.714; O 3.419 -4.163 1.544; H 3.684 -3.693 0.722; H 3.446 -3.487 2.255; O 0.623 -4.375 1.548; H 0.464 -3.893 2.392; H 1.606 -4.366 1.467; O 4.553 3.803 1.105; H 3.891 3.941 0.408; H 5.354 4.232 0.765; O 4.008 -2.865 -0.907; H 3.215 -3.109 -1.455; H 4.763 -3.293 -1.338; O 0.519 -2.954 3.934; H 0.046 -2.110 3.901; H 1.477 -2.712 3.927; O 6.139 0.918 -2.645; H 7.014 0.510 -2.552; H 5.910 0.789 -3.579; O 3.211 -2.373 3.738; H 3.253 -1.383 3.676; H 3.743 -2.609 4.513; O -2.837 -3.441 -1.314; H -3.499 -3.252 -0.630; H -2.961 -4.382 -1.516"}], "run_times": ["a search by a learned potential (OrbMol-v2, with a cheap continuum), with single points by B3LYP-D4 in C-PCM water in PySCF, 3 runs (3 to 22 atoms): 18 to 369 s each on 8 vCPUs (AMD EPYC, Intel Xeon).", "relaxation of the likeliest forms by B3LYP-D4 in C-PCM water, in PySCF, 4 runs (22 to 26 atoms): 269 to 626 s each on 8 vCPUs (AMD EPYC, Intel Xeon).", "a search by a learned potential (OrbMol-v2, with a cheap continuum), with single points and forces by B3LYP-D4 in C-PCM water in PySCF (25 atoms): 475 s on 8 vCPUs (AMD EPYC).", "relaxation of the likeliest forms by B3LYP-D4 in C-PCM water, in PySCF, 2 runs (3 to 4 atoms): 17 to 23 s each on 4 vCPUs (AMD EPYC).", "vibrations by B3LYP-D4 in C-PCM water, in PySCF, 3 runs (3 to 13 atoms): 5 to 242 s each on 4 vCPUs (AMD EPYC).", "def2-TZVPD single points in PySCF, in four functionals in SMD water, and in ωB97M-V also in C-PCM and a vacuum, 10 runs (3 to 22 atoms): 11 to 332 s each on 4 vCPUs (AMD EPYC).", "vibrations by B3LYP-D4 in C-PCM water, in PySCF, 4 runs (16 to 20 atoms): 120 to 283 s each on 16 vCPUs (AMD EPYC).", "a search for forms with more bound waters by a learned potential (OrbMol-v2, with a cheap continuum), with single points by B3LYP-D4 in C-PCM water in PySCF, 2 runs (25 to 26 atoms): 91 to 127 s each on 8 vCPUs (AMD EPYC, Intel Xeon).", "a search of outer waters by a learned potential (OrbMol-v2, with a cheap continuum), 9 runs (40 to 59 atoms): 514 to 1,495 s each on 32 vCPUs (AMD EPYC, Intel Xeon).", "relaxation with outer waters by B3LYP-D4 in C-PCM water, in PySCF, 9 runs (40 to 59 atoms): 252 to 2,602 s each on 16 vCPUs (AMD EPYC, Intel Xeon).", "def2-TZVPD single points in PySCF, in three functionals in SMD water, 6 runs (52 to 59 atoms): 851 to 1,206 s each on 16 vCPUs (AMD EPYC, Intel Xeon).", "vibrations with outer waters by B3LYP-D4 in C-PCM water, in PySCF, 7 runs (40 to 56 atoms): 763 to 2,202 s each on 32 vCPUs (AMD EPYC, Intel Xeon).", "def2-TZVPD single points in PySCF, in three functionals in SMD water, 3 runs (40 atoms): 663 to 699 s each on 8 vCPUs (AMD EPYC).", "a search by a learned potential (OrbMol-v2, with a cheap continuum), with single points by B3LYP-D4 in C-PCM water in PySCF (23 atoms): 102 s on 16 vCPUs (Intel Xeon).", "a search by a learned potential (OrbMol-v2, with a cheap continuum), with single points and forces by B3LYP-D4 in C-PCM water in PySCF (26 atoms): 323 s on 16 vCPUs (AMD EPYC)."]}